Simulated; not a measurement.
{"material": "YIn₃ on Ga₂AsSb(001)", "family": "metallic compounds on III–V and II–VI semiconductors", "design": {"semiconductor": "Ga2AsSb", "face": "(001)", "contact": "YIn3"}, "name": "YIn₃ on Ga₂AsSb(001)", "semiconductor": "Ga2AsSb", "semiconductor_face": "(001)", "contact": "YIn3", "contact_structure": "relaxed from COD 1539399", "contact_space_group": "Pm-3m", "spin": "none, so any magnetic order is left out", "terminating_element": null, "segregated_element": null, "method": "Periodic cells of alternating semiconductor and contact, each with two interfaces and its own orientation of the contact, which takes the strain. The learned potential PET-MAD chose each cell's endings and arrangement. Our DFT code then relaxed all but the semiconductor's middle in r²SCAN (PAW, 480 eV). A barrier joins r²SCAN's Fermi level to the bulk's HSE06 band edges through the electrostatic potential in that middle, with spin–orbit coupling in the valence edge. It and the interface energy are means of the cell's two interfaces. The interface energy is against the bulk semiconductor and the strained contact, whose strain energy is the learned potential's, at the chemical potentials given, which are in the middle of any range that is left free, and against the pure element for any added atoms. That with no reservoir has each cell at the potentials that favour it least, of those that the two crystals allow with the difference between the two mixed elements held as given. A relaxation has settled once its forces are under 0.12 eV/Å and the next step promises under 0.03 eV, or once they are under 0.35 eV/Å and two steps have gained under 0.03 eV.", "check_against_measurements": {"summary": "This method failed its comparison with measurements on such contacts. Against 47 published barriers of cleanly laid contacts on III–V crystals, nearly all pure metals and two on an antimony-covered face, it was 0.30 eV off (root mean square), and 0.19 eV too low on average. The difference between two contacts on one crystal was 0.22 eV off, which is worse than the 0.17 eV of predicting none, though the difference between two semiconductors under one metal did beat that. These compounds, the ordered alloys and interface energies are unchecked. So these values are this method's, and aren't known to be a real contact's.", "properties": {}}, "notes": ["with one cell, the barrier is that of the arrangement found, and another search could give a different one", "arsenic's chemical potential is against its layers as r²SCAN relaxed them, which lie much further apart than in grey arsenic", "every interface is clean and at 0 K; the search lets the outer 3 to 4 Å of each crystal mix, which for a reactive metal can take up most or all of the contact, as that may be only 11 Å thick", "the search is short and can miss the lowest arrangement, and the barriers have no image lowering or band bending", "the k-mesh is shifted to leave out the zone's centre, so states at a band's very edge aren't sampled; a negative barrier means that the Fermi level lies in the band, and its size is rough", "VASP supplied the band edges' small steps from the k-mesh to the true extrema, and the spin–orbit shift", "the two mixed elements' chemical potentials differ as the energies of formation of GaAs and GaSb do, or as nearly as the contact allows", "Ga₂AsSb is an ordered crystal, which stands for the alloy with equal parts", "a parent compound's calculated gap is 0.2 to 0.4 eV too narrow, so this crystal's is probably narrower than the real alloy's"], "caution": "Some of these results are doubtful; see the notes after them.", "electron_barrier_eV": 0.01, "hole_barrier_eV": 0.41, "hse06_band_gap_eV": 0.41, "interface_energy_J_per_m2": 0.08, "interface_energy_with_no_reservoir_J_per_m2": 0.88, "values_are": "means over the cells", "cells_without_a_result": 0, "barrier_standard_error_eV": 0.14, "barrier_standard_error_is": "from the 0.14 eV by which such a contact's cells usually scatter", "chemical_potentials_against_the_elements_eV": {"Ga": -0.2, "As": -0.63, "Sb": -0.2, "Y": -1.08, "In": -0.36}, "cells": [{"contact_face": "(100)", "contact_strains_percent": [1.2, 1.2], "area_angstrom2": 87.2, "formula": "As25Ga44In36Sb25Y19", "electron_barrier_eV": 0.01, "hole_barrier_eV": 0.41, "interface_energy_J_per_m2": 0.08, "rough_electron_barriers_at_the_semiconductors_upper_and_lower_faces_from_the_field_in_its_middle_eV": [-0.12, 0.13], "k_mesh": [4, 4, 1], "largest_force_eV_per_angstrom": 0.107, "relaxation_settled": true, "thickest_mixed_layer_angstrom": 0.7, "contact_atoms": 55, "contact_atoms_over_3.6_angstrom_from_the_semiconductors": 34, "structure_from_the_learned_potential": {"lattice_angstrom": [[4.176, 8.351, 0.0], [-8.351, 4.176, 0.0], [-1.248, 4.84, 44.213]], "species": ["In", "In", "In", "In", "In", "In", "In", "In", "As", "As", "Y", "As", "As", "As", "Y", "Y", "Y", "Y", "Ga", "Ga", "Ga", "Ga", "Sb", "Sb", "Sb", "Sb", "Sb", "Ga", "Ga", "Ga", "Ga", "Ga", "As", "As", "As", "As", "As", "Ga", "Ga", "Ga", "Ga", "Ga", "Sb", "Sb", "Sb", "Sb", "Sb", "Ga", "Ga", "Ga", "Ga", "Ga", "As", "As", "As", "As", "As", "Ga", "Ga", "Ga", "Ga", "Ga", "Sb", "Sb", "Sb", "Sb", "Sb", "Ga", "Ga", "Ga", "Ga", "Ga", "As", "As", "As", "As", "As", "Ga", "Ga", "Ga", "Ga", "Ga", "Sb", "Sb", "Sb", "Sb", "Sb", "Ga", "Ga", "Ga", "Ga", "Ga", "As", "As", "As", "As", "As", "Ga", "Ga", "Ga", "Ga", "Ga", "Sb", "Sb", "Y", "Sb", "Sb", "Y", "Sb", "Y", "Y", "In", "In", "In", "Y", "Y", "In", "In", "In", "In", "In", "In", "In", "In", "In", "In", "In", "In", "In", "Y", "Y", "Y", "Y", "In", "In", "In", "In", "In", "In", "In", "In", "In", "In", "In", "In", "Y", "Y", "Y", "Y"], "cartesian_positions_angstrom": [[-0.568, 9.549, -16.606], [0.52, 6.47, -16.642], [3.585, 7.474, -16.609], [-3.833, 8.45, -16.56], [-1.496, 2.488, -16.471], [-5.971, 4.541, -16.388], [1.533, 3.512, -16.37], [-2.68, 5.559, -16.323], [-2.131, 9.327, -14.215], [2.183, 9.305, -14.092], [-4.108, 3.018, -13.821], [-6.209, 5.006, -13.686], [-2.053, 5.138, -13.516], [2.071, 5.163, -13.421], [0.014, 7.234, -13.622], [-4.295, 7.151, -13.512], [-4.119, 11.346, -13.478], [0.077, 2.987, -13.4], [-2.031, 9.174, -11.717], [2.186, 9.292, -11.54], [2.085, 6.659, -11.358], [-2.164, 6.613, -11.354], [0.002, 10.406, -10.454], [0.246, 2.03, -10.431], [-4.581, 6.306, -10.363], [-3.961, 10.415, -10.212], [-0.028, 6.201, -9.95], [-4.199, 4.209, -8.774], [-8.221, 4.223, -8.671], [-4.219, 8.265, -8.658], [-0.038, 3.951, -8.619], [-0.002, 8.437, -8.6], [-6.204, 4.179, -7.264], [2.064, 4.172, -7.263], [2.146, 8.383, -7.319], [-2.137, 4.154, -7.319], [-2.112, 8.372, -7.277], [-2.094, 10.442, -5.894], [-6.253, 6.273, -5.892], [2.085, 6.29, -5.918], [-2.092, 2.09, -5.909], [-2.087, 6.262, -5.922], [-4.176, 2.088, -4.326], [-4.176, 6.264, -4.326], [-4.176, 10.439, -4.326], [0.0, 2.088, -4.326], [0.0, 6.264, -4.326], [-4.176, 4.176, -2.748], [-4.176, 8.351, -2.748], [0.0, 0.0, -2.748], [0.0, 4.176, -2.748], [0.0, 8.351, -2.748], [-6.264, 4.176, -1.374], [2.088, 4.176, -1.374], [2.088, 8.351, -1.374], [-2.088, 4.176, -1.374], [-2.088, 8.351, -1.374], [-2.088, 10.439, 0.0], [-6.264, 6.264, 0.0], [2.088, 6.264, 0.0], [-2.088, 2.088, 0.0], [-2.088, 6.264, 0.0], [-4.176, 2.088, 1.579], [-4.176, 6.264, 1.579], [-4.176, 10.439, 1.579], [0.0, 2.088, 1.579], [0.0, 6.264, 1.579], [-4.176, 4.176, 3.158], [-4.176, 8.351, 3.158], [0.0, 0.0, 3.158], [0.0, 4.176, 3.158], [0.0, 8.351, 3.158], [-6.264, 4.176, 4.531], [2.088, 4.176, 4.531], [2.088, 8.351, 4.531], [-2.088, 4.176, 4.531], [-2.088, 8.351, 4.531], [-2.085, 10.438, 5.893], [-6.253, 6.264, 5.904], [2.081, 6.265, 5.898], [-2.086, 2.091, 5.897], [-2.097, 6.262, 5.896], [0.003, 2.116, 7.482], [-4.173, 10.413, 7.473], [-0.015, 6.255, 7.489], [-4.176, 2.084, 7.494], [-4.167, 6.25, 7.516], [-8.338, 4.175, 8.996], [-0.02, 8.343, 9.058], [-4.211, 8.345, 9.085], [-4.169, 4.154, 9.097], [0.036, 4.19, 9.093], [2.107, 8.239, 10.365], [-6.293, 4.282, 10.418], [-2.112, 8.439, 10.467], [-2.055, 4.068, 10.483], [2.094, 4.194, 10.505], [-2.049, 6.263, 11.648], [-2.066, 1.758, 11.874], [2.169, 6.266, 11.874], [-2.211, 10.726, 11.904], [-6.318, 6.316, 11.888], [0.09, 6.299, 13.469], [-4.16, 2.168, 13.461], [-2.058, 8.408, 13.638], [-4.274, 6.26, 13.538], [0.048, 1.738, 13.598], [-1.965, 4.138, 13.679], [-4.289, 10.498, 13.729], [-7.136, 3.991, 15.913], [-4.902, 8.247, 16.052], [0.169, 3.142, 16.206], [2.248, 7.187, 16.205], [-3.839, 5.013, 16.266], [-3.009, 1.878, 16.342], [-0.759, 6.186, 16.448], [-1.877, 9.213, 16.59], [-6.05, 6.114, 18.329], [-0.729, 0.907, 18.381], [-3.991, 10.363, 18.455], [-5.046, 3.056, 18.51], [1.386, 5.103, 18.507], [-2.989, 7.106, 18.565], [-1.846, 4.006, 18.589], [0.251, 8.224, 18.641], [0.255, 2.982, 20.761], [-3.952, 5.09, 20.832], [2.354, 7.159, 20.849], [-1.885, 9.276, 20.781], [-7.07, 4.072, 20.788], [-2.875, 1.938, 20.794], [-5.0, 8.194, 20.808], [-0.791, 6.116, 20.815], [-6.019, 6.152, 23.127], [-1.855, 4.051, 23.059], [-3.936, 10.268, 23.097], [0.22, 8.207, 23.056], [-0.778, 0.938, 23.054], [-4.994, 2.991, 23.042], [1.292, 5.049, 23.12], [-2.915, 7.176, 23.116], [0.232, 2.964, 25.439], [-3.878, 5.073, 25.419], [2.283, 7.161, 25.336], [-1.812, 9.294, 25.374], [-7.097, 4.015, 25.297], [-2.883, 1.921, 25.251], [-4.98, 8.25, 25.51], [-0.79, 6.136, 25.333]]}, "structure_relaxed_in_r2scan": {"lattice_angstrom": [[4.176, 8.351, 0.0], [-8.351, 4.176, 0.0], [-1.182, 4.817, 44.276]], "species": ["In", "In", "In", "In", "In", "In", "In", "In", "As", "As", "Y", "As", "As", "As", "Y", "Y", "Y", "Y", "Ga", "Ga", "Ga", "Ga", "Sb", "Sb", "Sb", "Sb", "Sb", "Ga", "Ga", "Ga", "Ga", "Ga", "As", "As", "As", "As", "As", "Ga", "Ga", "Ga", "Ga", "Ga", "Sb", "Sb", "Sb", "Sb", "Sb", "Ga", "Ga", "Ga", "Ga", "Ga", "As", "As", "As", "As", "As", "Ga", "Ga", "Ga", "Ga", "Ga", "Sb", "Sb", "Sb", "Sb", "Sb", "Ga", "Ga", "Ga", "Ga", "Ga", "As", "As", "As", "As", "As", "Ga", "Ga", "Ga", "Ga", "Ga", "Sb", "Sb", "Sb", "Sb", "Sb", "Ga", "Ga", "Ga", "Ga", "Ga", "As", "As", "As", "As", "As", "Ga", "Ga", "Ga", "Ga", "Ga", "Sb", "Sb", "Y", "Sb", "Sb", "Y", "Sb", "Y", "Y", "In", "In", "In", "Y", "Y", "In", "In", "In", "In", "In", "In", "In", "In", "In", "In", "In", "In", "In", "Y", "Y", "Y", "Y", "In", "In", "In", "In", "In", "In", "In", "In", "In", "In", "In", "In", "Y", "Y", "Y", "Y"], "cartesian_positions_angstrom": [[-0.664, 9.536, -16.648], [0.464, 6.494, -16.709], [3.533, 7.428, -16.665], [-3.922, 8.498, -16.579], [-1.548, 2.441, -16.485], [-6.099, 4.609, -16.385], [1.436, 3.525, -16.453], [-2.686, 5.559, -16.337], [-2.102, 9.342, -14.129], [2.181, 9.361, -14.031], [-4.109, 3.068, -14.035], [-6.213, 5.03, -13.634], [-2.04, 5.182, -13.492], [2.105, 5.159, -13.432], [0.064, 7.241, -13.697], [-4.229, 7.177, -13.508], [-4.114, 11.36, -13.569], [0.085, 3.01, -13.424], [-2.01, 9.163, -11.649], [2.187, 9.284, -11.511], [2.102, 6.662, -11.374], [-2.112, 6.627, -11.319], [0.023, 10.373, -10.405], [0.234, 2.037, -10.415], [-4.532, 6.282, -10.35], [-3.976, 10.382, -10.199], [0.018, 6.199, -9.925], [-4.188, 4.189, -8.772], [-8.195, 4.207, -8.685], [-4.234, 8.249, -8.643], [-0.051, 3.945, -8.609], [0.007, 8.428, -8.567], [-6.192, 4.174, -7.255], [2.054, 4.158, -7.249], [2.169, 8.371, -7.31], [-2.141, 4.145, -7.3], [-2.12, 8.36, -7.261], [-2.094, 10.435, -5.896], [-6.252, 6.263, -5.89], [2.087, 6.279, -5.919], [-2.088, 2.077, -5.908], [-2.087, 6.253, -5.919], [-4.176, 2.088, -4.326], [-4.176, 6.264, -4.326], [-4.176, 10.439, -4.326], [0.0, 2.088, -4.326], [0.0, 6.264, -4.326], [-4.176, 4.176, -2.748], [-4.176, 8.351, -2.748], [0.0, 0.0, -2.748], [0.0, 4.176, -2.748], [0.0, 8.351, -2.748], [-6.264, 4.176, -1.374], [2.088, 4.176, -1.374], [2.088, 8.351, -1.374], [-2.088, 4.176, -1.374], [-2.088, 8.351, -1.374], [-2.088, 10.439, 0.0], [-6.264, 6.264, 0.0], [2.088, 6.264, 0.0], [-2.088, 2.088, 0.0], [-2.088, 6.264, 0.0], [-4.176, 2.088, 1.579], [-4.176, 6.264, 1.579], [-4.176, 10.439, 1.579], [0.0, 2.088, 1.579], [0.0, 6.264, 1.579], [-4.176, 4.176, 3.158], [-4.176, 8.351, 3.158], [0.0, 0.0, 3.158], [0.0, 4.176, 3.158], [0.0, 8.351, 3.158], [-6.264, 4.176, 4.531], [2.088, 4.176, 4.531], [2.088, 8.351, 4.531], [-2.088, 4.176, 4.531], [-2.088, 8.351, 4.531], [-2.082, 10.437, 5.901], [-6.253, 6.263, 5.915], [2.086, 6.263, 5.904], [-2.083, 2.092, 5.907], [-2.098, 6.261, 5.903], [0.005, 2.113, 7.486], [-4.171, 10.418, 7.471], [-0.012, 6.253, 7.474], [-4.173, 2.082, 7.49], [-4.167, 6.254, 7.516], [-8.34, 4.172, 9.01], [-0.014, 8.333, 9.052], [-4.199, 8.353, 9.091], [-4.165, 4.151, 9.096], [0.032, 4.197, 9.092], [2.104, 8.222, 10.364], [-6.291, 4.29, 10.415], [-2.091, 8.448, 10.45], [-2.058, 4.059, 10.47], [2.096, 4.217, 10.488], [-2.048, 6.256, 11.616], [-2.069, 1.753, 11.873], [2.178, 6.262, 11.906], [-2.208, 10.735, 11.914], [-6.313, 6.34, 11.872], [0.098, 6.299, 13.497], [-4.164, 2.155, 13.479], [-2.064, 8.376, 13.629], [-4.288, 6.263, 13.523], [0.057, 1.73, 13.574], [-1.97, 4.146, 13.674], [-4.272, 10.481, 13.757], [-7.184, 4.035, 15.949], [-4.9, 8.222, 16.067], [0.205, 3.15, 16.18], [2.221, 7.156, 16.198], [-3.865, 5.028, 16.257], [-2.964, 1.889, 16.368], [-0.783, 6.16, 16.483], [-1.844, 9.239, 16.549], [-6.04, 6.124, 18.358], [-0.73, 0.917, 18.397], [-3.988, 10.35, 18.42], [-5.042, 3.062, 18.473], [1.368, 5.082, 18.507], [-2.991, 7.142, 18.56], [-1.836, 4.007, 18.587], [0.262, 8.225, 18.615], [0.262, 2.979, 20.777], [-3.946, 5.081, 20.812], [2.353, 7.163, 20.816], [-1.874, 9.275, 20.765], [-7.066, 4.05, 20.773], [-2.877, 1.947, 20.782], [-4.989, 8.208, 20.833], [-0.798, 6.115, 20.808], [-6.005, 6.136, 23.128], [-1.86, 4.045, 23.057], [-3.936, 10.276, 23.112], [0.232, 8.2, 23.048], [-0.779, 0.914, 23.044], [-4.996, 2.985, 23.027], [1.294, 5.045, 23.149], [-2.906, 7.181, 23.142], [0.225, 2.958, 25.398], [-3.899, 5.047, 25.402], [2.299, 7.171, 25.337], [-1.814, 9.283, 25.365], [-7.111, 4.013, 25.32], [-2.892, 1.907, 25.245], [-4.976, 8.252, 25.574], [-0.796, 6.131, 25.362]]}}], "notes_on_the_results": {"notes": ["in cell 1 the two interfaces together are rich in the semiconductor's anions, as the search could choose among a face's endings and add atoms; a real contact with fewer to draw on could have another barrier", "at electron barriers under 0.19 eV the Fermi level is inside r²SCAN's own conduction band, whose electrons may hold the barrier up", "the search could add or remove atoms at the chemical potentials given, as if from a reservoir, and the interface energy includes what that gained; had the two crystals been their only source, with pure elements left over or the alloy's proportions shifted, the same cells would give 0.88 J/m², or less if those elements reacted in turn", "along (001) this ordered alloy is a stack of pure planes, and the search tried only three of each face's four endings, so which parent compound's layer meets the contact, and a surplus of up to a plane, may come from that limit or from only a slight preference"]}, "run_times": ["structure search with the learned potential PET-MAD (149 atoms): 679 s on 16 vCPUs (AMD EPYC).", "r²SCAN relaxation in our DFT code (149 atoms): 158 s on 16 vCPUs (AMD EPYC).", "r²SCAN single point in our DFT code (149 atoms): 404 s on 60 vCPUs (AMD EPYC)."]}